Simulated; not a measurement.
{"formula": "LaMn2As2", "space_group": "I4/mmm", "property": "magnetocrystalline anisotropy and orbital moments", "method": {"name": "r²SCAN with spin–orbit coupling, in the projected form, by second variation, summed by tetrahedra", "program": "dft", "known_error": "On 20 ferromagnetic metals in our tests, given their measured structures and orders, it had the measured easy direction for 16 and the anisotropy constant within a factor of two for 10, but another order can reverse its sign. r²SCAN has no unique form for spins that can tilt. On 60 random magnets with small cells, in the DFT code but with smearing, older PAW data and coarser k-meshes, the spin–orbit part in its multicollinear form, which we trust less, differed from the projected form's by a median of 21%, and had the other sign for 6. In the projected form, second variation came within 10% of self-consistent runs for 56 of the 58 of those that had both."}, "notes": ["In the calculated order, spins are opposed in all of the Mn–Mn pairs at 2.83 Å and in none at 4.00 Å. The real crystal's pattern can be another.", "The anisotropy is for 0 K, and includes the dipolar energy. We haven't tested the orbital moments against measurements.", "The remaining notes are on the crystal's structure and ground state.", "r²SCAN can give a metal moments that are too large, or that the real one lacks, and can choose the wrong order.", "r²SCAN's large moments on Mn made several metals' volumes over 5% too large in our tests."], "structure": {"cell": {"a": 3.995, "c": 12.84}, "sites": [["La", "2a", 0, 0, 0], ["Mn", "4d", 0, 0.5, 0.25], ["As", "4e", 0, 0, 0.371]], "relaxed_in": "r²SCAN", "starting_structure": "a calculated one from the Alexandria database"}, "values": {"anisotropy_constant_MJ_per_m3": 0.1, "anisotropy_energy_meV_per_magnetic_atom": 0.032, "easy_axis": "c", "direction_is_clear_of_the_k_point_error": true, "orbital_moments_μB": {"spins along c": {"Mn": 0.019}, "spins along a": {"Mn": 0.02}}}, "ground_state": {"method": "r²SCAN", "program": "dft", "energy_above_hull_meV_per_atom": 52, "magnetic_order": "antiferromagnetic"}, "notes_on_the_results": {"notes": ["Spin–orbit coupling is added to the collinear state by second variation. In r²SCAN the spin moments within atomic spheres are Mn ±3.78 μB.", "The easy axis is c. Spins at right angles to it, along a, cost 0.0319 meV per magnetic atom more, so K = 0.100 MJ/m³, to within about 0.022 from the k-points and how they are summed.", "In meV per magnetic atom, the energy along a less that along c is made of −0.040 from spin–orbit coupling in second variation with smearing, −0.002 from removing the smearing and +0.074 from the dipolar fields between the atoms (without a sample's shape). Half the change in each element's spin–orbit energy is La −0.037, Mn −0.018, As +0.014. That splits what two elements cause together equally between them, and would add up to the first part if second order were exact.", "Orbital moments are means over a site's atoms, projected on orthogonalised (Löwdin) atomic orbitals, in second variation, and positive where parallel to the atom's spin.", "The dipolar part is summed over the spin density of the run without spin–orbit coupling. It leaves out each atom's field on itself, taking an atom to be all the points that lie nearest to it.", "In its projected form, r²SCAN sees the spin density only along the direction that is being tested, so a tilt of the spins away from that direction has no exchange field.", "The finest k-mesh has 1,600 points. The directions' energies are summed on it by tetrahedra, which have no smearing but converge more slowly with the k-mesh. The density, the spin and orbital moments and the elements' shares have a Gaussian smearing of 0.1 eV. The PAW data and the cutoff, of 528 eV, are the defaults of the DFT code.", "The remaining notes are on the crystal's structure and ground state.", "The crystal lies 52 meV per atom above another structure of this formula, one from our own calculations in space group P-3m1."]}, "run_times": {"this_property": ["r²SCAN single point (10 atoms, 200 k-points, spin-polarised): 17 s on 4 vCPUs (Intel Xeon).", "NumPy and SciPy, dipolar sum over the spin density: 4 s on 4 vCPUs (Intel Xeon).", "r²SCAN single point with force-theorem magnetic anisotropy, continued from the converged state (10 atoms, 200 k-points, 1,600-point k-mesh for the non-self-consistent bands, spin-polarised): 3.2 min on 4 vCPUs (Intel Xeon).", "Together these used 14 vCPU-minutes."]}}